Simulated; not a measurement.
{"formula": "KClO2", "space_group": "Cmcm", "property": "refractive index and optical absorption", "method": {"name": "r²SCAN by independent particles, moved to HSE06's gap, without excitons, local fields, phonons or spin–orbit coupling", "program": "dft", "known_error": "In our tests on 54 crystals with direct gaps over 1.2 eV, it missed the refractive index measured below the gap by 3% on average, while Abbe numbers were about a quarter too high, and absorption near the edge was often only half the measured."}, "notes": ["Local fields, which are strong in a molecule or a molecular ion, would lower the index most along its bonds, and can halve the birefringence.", "The onsets share the error of HSE06's gap. In our tests on 150 semiconductors to which it gave 1 to 4 eV, HSE06 missed the measured gap by 0.3 eV on average, and was up to about 1 eV too narrow in ionic ones.", "Coordinates of k are in the reciprocal axes of the conventional cell.", "The remaining notes are on the crystal's structure and ground state.", "The gap in r²SCAN is typically 20 to 30% too narrow, by our tests."], "structure": {"cell": {"a": 6.148, "b": 6.329, "c": 7.337}, "sites": [["K", "4a", 0, 0, 0], ["Cl", "4c", 0, 0.4693, 0.25], ["O", "8g", 0.2071, 0.3231, 0.25]], "relaxed_in": "r²SCAN", "starting_structure": "a measured one from the Crystallography Open Database"}, "values": {"refractive_index_at_long_wavelengths": 1.63, "electronic_permittivity": 2.64, "refractive_index_at_589_nm": 1.64, "refractive_index_at_589_nm_by_polarisation": {"along a": 1.82, "along b": 1.61, "along c": 1.49}, "birefringence_at_long_wavelengths": 0.308, "birefringence_at_589_nm": 0.324, "abbe_number": 49, "onset_of_direct_absorption_at_1_per_μm_eV": 4.94, "onset_above_band_gap_eV": 0.97, "onset_of_direct_absorption_at_10_per_μm_eV": 6.66, "direct_absorption_at_589_nm_per_μm": 0, "efficiency_of_an_ideal_solar_cell_0.5_μm_thick_by_direct_absorption_percent": 0.0}, "ground_state": {"method": "r²SCAN", "program": "dft", "energy_above_hull_meV_per_atom": 362, "magnetic_order": "none"}, "notes_on_the_results": {"notes": ["Every transition is moved up by 1.35 eV, which makes the least direct gap 4.73 eV, as in HSE06. The band gap in HSE06 is 3.97 eV, and without phonons nothing is absorbed between the two.", "The transition across r²SCAN's least direct gap, at the zone-boundary point k = (0.5, 0.5, 0), is forbidden or nearly so: its Kane energy 2|p|²/m is under 0.01 eV. The first transition at that point whose mean Kane energy is 1 eV or more lies 2.80 eV higher.", "Some polarisation reaches 1 per μm at 4.87 eV, and at 6.47 eV all of them do, a spread of 1.61 eV. By axis, it is first reached at 6.47 eV along a, 5.68 eV along b and 4.87 eV along c.", "Up to 12 eV, the mean ε₂, smoothed by 0.1 eV, has peaks of 3.3 at 7.8 eV, 1.3 at 9.8 eV and 3.8 at 11.5 eV."]}, "run_times": {"this_property": ["HSE06 single point with band energies (8 atoms, 75 k-points, bands at 5 k-points): 13 s on 16 vCPUs (AMD EPYC).", "r²SCAN single point with independent-particle optics (8 atoms, 144 k-points, 72-point k-mesh for the optics, 57 bands, k·p interpolation between the k-points): 23 s on 4 vCPUs (AMD EPYC).", "r²SCAN single point with independent-particle optics (8 atoms, 144 k-points, 1 k-point for the optics, 15 empty bands): 6 s on 4 vCPUs (AMD EPYC).", "Together these used 5.4 vCPU-minutes."]}}